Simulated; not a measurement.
{"formula": "ZrO(SO4)", "space_group": "Pnma", "property": "electronic permittivity and Born charges", "method": {"name": "HSE06 perturbation theory, with the ions held, on the structure from r²SCAN", "program": "dft", "known_error": "In our tests of HSE06 on 19 crystals without moments, the electronic permittivity was typically 2% from the measured one, and at worst 35% too low."}, "notes": ["The indices and the reflectance, at normal incidence, hold well below the gap and above the vibrations, and the polarisability is by Clausius and Mossotti's relation. A single permittivity is a mean over directions, and the single index and the reflectance follow from the mean electronic permittivity. The principal indices are listed lowest first, and the birefringence is their spread.", "Tensors have x along a and y in the plane of a and b, and a Born tensor is that of the atom at its site's listed position, with a row for each direction of the field. An element's sites are numbered in the structure's order.", "The remaining notes are on the crystal's structure and ground state.", "The gap in r²SCAN is typically 20 to 30% too narrow, by our tests."], "caution": "Some of these results are doubtful; see the notes after them.", "structure": {"cell": {"a": 11.675, "b": 5.563, "c": 6.964}, "sites": [["Zr", "4c", 0.0607, 0.25, 0.1618], ["S", "4c", 0.3462, 0.25, 0.9733], ["O", "4a", 0, 0, 0], ["O", "4c", 0.2253, 0.25, 0.0348], ["O", "4c", 0.4182, 0.25, 0.1476], ["O", "8d", 0.1318, 0.532, 0.3618]], "relaxed_in": "r²SCAN", "starting_structure": "a guess, made by putting other elements into another crystal's structure, and relaxing or resizing it with learned potentials"}, "values": {"electronic_permittivity": 2.71, "refractive_index": 1.65, "principal_refractive_indices": [1.612, 1.632, 1.692], "birefringence": 0.08, "reflectance_below_the_gap": 0.06, "electronic_polarisability_Å3_per_formula_unit": 9.8, "electronic_permittivity_tensor": [[2.6, 0, 0], [0, 2.86, 0], [0, 0, 2.66]], "born_charges_e": [{"site": "Zr", "mean": 5.78, "tensor": [[5.13, 0, 0.1], [0, 6.7, 0], [0.09, 0, 5.51]]}, {"site": "S", "mean": 4.53, "tensor": [[4.83, 0, -0.16], [0, 4.15, 0], [0, 0, 4.6]]}, {"site": "O1", "mean": -2.66, "tensor": [[-1.52, -1.0, -0.84], [-1.51, -4.07, -2.4], [-0.85, -1.62, -2.39]]}, {"site": "O2", "mean": -2.03, "tensor": [[-3.87, 0, 1.11], [0, -0.95, 0], [0.84, 0, -1.28]]}, {"site": "O3", "mean": -1.95, "tensor": [[-2.18, 0, -1.31], [0, -0.94, 0], [-1.57, 0, -2.73]]}, {"site": "O4", "mean": -1.83, "tensor": [[-1.2, -0.55, -0.42], [-0.48, -2.45, -1.09], [-0.37, -1.2, -1.85]]}]}, "ground_state": {"method": "r²SCAN", "program": "dft", "energy_above_hull_meV_per_atom": 4, "magnetic_order": "none"}, "notes_on_the_results": {"notes": ["The structure's stability wasn't tested in HSE06. In r²SCAN a vibration at Γ is imaginary, at 55i cm⁻¹."]}, "run_times": {"this_property": ["HSE06 single point (28 atoms, 8 k-points): 16 s on 16 vCPUs (AMD EPYC).", "HSE06 DFPT permittivity and Born charges with their ground state (28 atoms, 8 k-points, further k-points of its own for the field's response): 72 s on 16 vCPUs (AMD EPYC).", "Together these used 23 vCPU-minutes."]}}